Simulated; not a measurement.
{"formula": "AgSb2O6", "space_group": "C2/m", "property": "lattice thermal conductivity", "of": {"temperature_K": 300}, "method": {"name": "harmonic phonons by finite displacements in r²SCAN", "program": "Our DFT code for the forces and phonopy 4.13 for the interpolation, with our own scripts for the force constants and sums", "known_error": "In our tests of r²SCAN, 11 of 136 crystals with a measured structure had an imaginary mode, and in 7 crystals whose lowest mode was at 20i to 73i cm⁻¹, VASP's lay within 9 cm⁻¹ of it."}, "notes": ["Wavevectors q are in the reciprocal axes of the conventional cell.", "The values leave out spin–orbit coupling.", "The remaining notes are on the crystal's structure and ground state.", "r²SCAN can choose the wrong magnetic order, or give one to a crystal that really has none."], "caution": "Some of these results are doubtful; see the notes after them.", "structure": {"cell": {"a": 5.233, "b": 9.238, "c": 4.783, "beta": 95.48}, "sites": [["Ag", "2a", 0, 0, 0], ["Sb", "4h", 0, 0.3312, 0.5], ["O", "4i", 0.3483, 0, 0.2752], ["O", "8j", 0.2029, 0.183, 0.7258]], "relaxed_in": "r²SCAN", "starting_structure": "a calculated one, made by putting other elements into a structure from the Materials Project or the Crystallography Open Database and relaxing it with the learned potential PET-OMat"}, "values": {"conductivity_W_per_m_K": null}, "ground_state": {"method": "r²SCAN", "program": "our DFT code", "energy_above_hull_meV_per_atom": 31, "magnetic_order": "antiferromagnetic", "kind_of_order_is_decided_in_this_method": false}, "notes_on_the_results": {"notes": ["No conductivity was calculated, since the Boltzmann equation needs every phonon to be real.", "With so small a gap the electrons are smeared by 0.15 eV, as a metal's are, which can put some of them across it.", "There are imaginary modes at 2 of the 6 wavevectors that were calculated. The lowest calculated mode is 70i cm⁻¹ at q = (0, 0, 1/2). It has 66% of its kinetic energy on Sb and 34% on O, and moves the atoms mostly along b. O moves furthest. So the crystal would distort at 0 K, unless zero-point motion prevents it. Heat can make such a structure stable, which harmonic phonons can't show.", "The remaining notes are on the crystal's structure and ground state.", "The crystal's relaxation began in space group P-31m with 9 atoms in the primitive cell, and didn't keep that symmetry.", "The magnetic order is undecided, since the states that were compared may fill their orbitals differently.", "Against the structure on which the magnetic orders were first compared, the lowest one's relaxation strains the crystal by up to 5.1% and shifts atoms by up to 0.11 Å.", "Without a U, the gap in r²SCAN of a compound with moments on an open d shell can be several times too narrow."]}, "run_times": {"this_property": ["Our DFT code, r²SCAN single point, 74 runs (spin-polarised): from 54 s (18 atoms, 320 k-points) to 1.7 min (36 atoms, 160 k-points) on 16 vCPUs (AMD EPYC), summing to 99 min.", "phonopy, phonon spectrum and thermal properties from given force constants (9 atoms): 2 s on 4 vCPUs (AMD EPYC).", "phonopy, phonon density of states from given force constants (9 atoms): 2 s on 4 vCPUs (AMD EPYC).", "Together these used 26 vCPU-hours."]}}